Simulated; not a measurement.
{"formula": "Ba2P2Se6", "space_group": "P2_1/c", "property": "lattice thermal conductivity", "of": {"temperature_K": 300}, "method": {"name": "the phonons' Boltzmann equation with three-phonon, four-phonon and isotope scattering, and wave-like tunnelling between branches, on forces from r²SCAN+rVV10", "program": "The DFT code, phono3py 4.13 and FourPhonon 1.3, with our own scripts for the force constants", "known_error": "In our test of r²SCAN near 300 K on 44 crystals that are bonded in three dimensions, it lay typically 13% above single crystals' measured values and 50% above polycrystals', and one in ten was off by a factor of 2."}, "notes": ["The conductivity is a mean over directions, for the perfect lattice as it is at 0 K, whether or not that survives to this temperature.", "The force constants were fitted to the forces in 70 randomly displaced supercells, with Born charges found by perturbation theory with r²SCAN.", "The strongest bonds set the cubic forces' share, which says little of a loosely held atom.", "The carriers' medians are weighted by the heat that each mode carries, and that of the free path needn't be the product of the other two. These medians follow whichever modes still carry the heat, so more scattering can raise them.", "Branches are counted from the lowest at each wavevector.", "The phonons' mesh has 315 wavevectors, and a listed mode's share of the heat is that of all its equivalent wavevectors together. The modes nearest Γ also stand for the longer waves that the mesh misses, so their shares, and those of the lowest frequencies, depend on the mesh.", "Tunnelling between branches is in the conductivity, and is left out of the shares of the heat and of the medians.", "An element's sites are numbered in the order in which the structure lists them.", "Wavevectors q are in the reciprocal axes of the conventional cell.", "The remaining notes are on the crystal's structure and ground state.", "The gap in r²SCAN+rVV10 is typically 20 to 30% too narrow, by our tests."], "caution": "The crystal's structure or ground state is in some doubt; see the notes after the results.", "structure": {"cell": {"a": 7.045, "b": 7.857, "c": 12.437, "beta": 123.68}, "sites": [["Ba", "4e", 0.2099, 0.0921, 0.2499], ["P", "4e", 0.1049, 0.6117, 0.0598], ["Se", "4e", 0.1455, 0.2022, 0.9633], ["Se", "4e", 0.2839, 0.7063, 0.9734], ["Se", "4e", 0.3257, 0.5175, 0.2571]], "relaxed_in": "r²SCAN+rVV10", "starting_structure": "a measured one from the Crystallography Open Database"}, "values": {"conductivity_W_per_m_K": 1.0, "conductivity_by_axis_W_per_m_K": {"a": 0.92, "b": 0.84, "c": 1.3}, "principal_conductivities_W_per_m_K": [0.84, 0.88, 1.3], "isotopically_pure_conductivity_W_per_m_K": 1.0, "conductivity_in_100_nm_grains_W_per_m_K": 0.75, "conductivity_by_axis_within_one_100_nm_grain_W_per_m_K": {"a": 0.69, "b": 0.61, "c": 0.95}, "frequency_below_which_heat_is_carried_in_100_nm_grains_cm-1": {"50%": 28, "90%": 77}, "percent_of_heat_by_the_lowest_three_branches_in_100_nm_grains": 70, "lattice_thermal_diffusivity_mm2_per_s": 0.77, "isochoric_heat_capacity_MJ_per_m3_K": 1.33, "heat_carriers": {"median_free_path_nm": 30, "median_speed_km_per_s": 1.6, "median_lifetime_ps": 16, "percent_of_heat_capacity_that_carries_half_the_heat": 0.52}, "frequency_below_which_heat_is_carried_cm-1": {"50%": 23, "90%": 67}, "percent_of_heat_by_frequency_cm-1": {"0 to 10": 6, "10 to 20": 29, "20 to 30": 33, "30 to 40": 11, "40 to 50": 6, "50 to 60": 3, "60 to 70": 4, "70 to 80": 3, "80 to 90": 1, "over 90": 5}, "percent_of_heat_by_branch": {"1": 27, "2": 27, "3": 25, "4": 3, "5": 2, "6": 2, "7 to 60": 15}, "modes_that_carry_the_most_heat": [{"branch": 3, "at": "q = (0, 0, 1/5)", "equivalent_wavevectors": 2, "frequency_cm-1": 21, "speed_km_per_s": 3.1, "lifetime_ps": 44, "percent_of_heat": 4.0}, {"branch": 3, "at": "q = (1/9, 0, −1/5)", "equivalent_wavevectors": 2, "frequency_cm-1": 22, "speed_km_per_s": 3.5, "lifetime_ps": 27, "percent_of_heat": 2.9}, {"branch": 3, "at": "q = (0, 1/7, 0)", "equivalent_wavevectors": 2, "frequency_cm-1": 15, "speed_km_per_s": 2.4, "lifetime_ps": 53, "percent_of_heat": 2.9}, {"branch": 1, "at": "q = (0, 1/7, 0)", "equivalent_wavevectors": 2, "frequency_cm-1": 8, "speed_km_per_s": 1.4, "lifetime_ps": 140, "percent_of_heat": 2.6}, {"branch": 3, "at": "q = (1/9, 1/7, −1/5)", "equivalent_wavevectors": 4, "frequency_cm-1": 28, "speed_km_per_s": 3.1, "lifetime_ps": 15, "percent_of_heat": 2.3}, {"branch": 3, "at": "q = (1/9, 0, 0)", "equivalent_wavevectors": 2, "frequency_cm-1": 21, "speed_km_per_s": 3.2, "lifetime_ps": 23, "percent_of_heat": 2.2}, {"branch": 3, "at": "q = (1/9, 1/7, 0)", "equivalent_wavevectors": 4, "frequency_cm-1": 25, "speed_km_per_s": 2.7, "lifetime_ps": 18, "percent_of_heat": 2.2}, {"branch": 2, "at": "q = (0, 1/7, 0)", "equivalent_wavevectors": 2, "frequency_cm-1": 14, "speed_km_per_s": 2.2, "lifetime_ps": 45, "percent_of_heat": 2.2}], "heat_capacity_weighted_anharmonic_linewidth_percent_of_frequency": 2.4, "cubic_forces_at_classical_thermal_displacements_percent_of_harmonic": 17, "four_phonon_percent_of_heat_carrying_phonons_scattering": 9, "tunnelling_percent_of_conductivity": 12}, "ground_state": {"method": "r²SCAN+rVV10", "program": "dft", "energy_above_hull_meV_per_atom": 0, "magnetic_order": "none"}, "notes_on_the_results": {"notes": ["The direction of the lowest principal value lies along b.", "The conductivity would be 13% higher without four-phonon scattering, and unchanged in the relaxation-time approximation.", "Our own correction for the longest sound waves, which phono3py's mesh samples poorly, gives 16% of the conductivity.", "The grains' walls are taken to scatter every phonon. The conductivity in grains includes 0.12 W/(m K) of tunnelling, which was calculated again with the walls' scattering added to the modes' widths. The values by axis within one grain include tunnelling.", "Tunnelling isn't calculated again for the mean values without four-phonon scattering and with one isotope of each element, but is held at 0.12 W/(m K).", "By the fitted force constants, the lowest optical mode at Γ is 45 cm⁻¹, with 54% of its kinetic energy on Ba and 44% on Se (18% on Se1 and 16% on Se2); and the lowest mode of the waves that double the cell, at q = (1/2, 0, 0), is 25 cm⁻¹, moving the atoms mostly along b, with 58% of its kinetic energy on Se (23% on Se1 and 22% on Se3) and 35% on Ba. Under 40 cm⁻¹ the fit can be off by tens of cm⁻¹, and can hide a weak instability. A mode can be low because its atoms are heavy, so these shares needn't show which atom is held most loosely.", "A separate calculation of its harmonic spectrum, by frozen waves, found no imaginary mode at its own wavevectors.", "The remaining notes are on the crystal's structure and ground state.", "Learned potentials relaxed some other structures of this formula and put them higher, and DFT didn't calculate them, so one may still be lower."]}, "run_times": {"this_property": ["Drawing of randomly displaced supercells: 2 s on 4 vCPUs (AMD EPYC).", "r²SCAN+rVV10 single point, 74 runs: from 14 s (60 atoms, 4 k-points) to 77 s (100 atoms, 9 k-points) on 16 vCPUs (AMD EPYC), summing to 39 min.", "r²SCAN DFPT permittivity and Born charges with their ground state (20 atoms, 36 k-points, further k-points of its own for the field's response): 67 s on 16 vCPUs (AMD EPYC).", "phono3py and FourPhonon, phonon Boltzmann transport with three-phonon scattering and randomly sampled four-phonon processes, after a fit of force constants to given forces (20 atoms, 315 three-phonon q-points): 5.0 min on 16 vCPUs (AMD EPYC).", "Together these used 12 vCPU-hours."]}}